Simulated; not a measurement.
{"formula": "Ni9ZnAs2", "space_group": "I4/mmm", "property": "magnetocrystalline anisotropy and orbital moments", "method": {"name": "r²SCAN with spin–orbit coupling, in the projected form, by second variation, summed by tetrahedra, without the spins' canting", "program": "dft", "known_error": "On 20 ferromagnetic metals in our tests, given their measured structures and orders, it had the measured easy direction for 16 and the anisotropy constant within a factor of two for 10, but another order can reverse its sign. r²SCAN has no unique form for spins that can tilt. On 60 random magnets with small cells, in the DFT code but with smearing, older PAW data and coarser k-meshes, the spin–orbit part in its multicollinear form, which we trust less, differed from the projected form's by a median of 21%, and had the other sign for 6."}, "notes": ["The anisotropy is for 0 K, and includes the dipolar energy. We haven't tested the orbital moments against measurements.", "The remaining notes are on the crystal's structure and ground state.", "r²SCAN can give a metal moments that are too large, or that the real one lacks, and can choose the wrong order."], "caution": "The crystal's structure or ground state is in some doubt; see the notes after the results.", "structure": {"cell": {"a": 3.575, "c": 20.943}, "sites": [["Ni", "2a", 0, 0, 0], ["Ni", "4d", 0, 0.5, 0.25], ["Ni", "4e", 0, 0, 0.3357], ["Ni", "8g", 0, 0.5, 0.0826], ["Zn", "2b", 0, 0, 0.5], ["As", "4e", 0, 0, 0.169]], "relaxed_in": "r²SCAN", "starting_structure": "a calculated one, made by putting other elements into a structure from the Materials Project or the Crystallography Open Database and relaxing it with the learned potential PET-OMat"}, "values": {"anisotropy_constant_MJ_per_m3": 0.29, "anisotropy_energy_meV_per_magnetic_atom": 0.048, "easy_axis": "c", "direction_is_clear_of_the_k_point_error": true, "orbital_moments_μB": {"spins along c": {"Ni1": 0.051, "Ni3": 0.008, "Ni4": 0.027}, "spins along a": {"Ni1": 0.058, "Ni3": 0.006, "Ni4": 0.023}}}, "ground_state": {"method": "r²SCAN", "program": "dft", "energy_above_hull_meV_per_atom": 63, "magnetic_order": "antiferromagnetic", "kind_of_order_is_decided_in_this_method": false}, "notes_on_the_results": {"notes": ["In the calculated order, spins are parallel out to 6.67 Å, and opposed in all of the Ni4–Ni4 pairs at 7.01 Å and in none of the Ni1–Ni1 pairs at 7.15 Å. An element's sites are numbered as they come in the structure. The real crystal's pattern can be another.", "Spin–orbit coupling is added to the collinear state by second variation. In r²SCAN the spin moments within atomic spheres are Ni1 ±0.78, Ni3 ±0.07, Ni4 ±0.40 μB.", "The easy axis is c. Spins at right angles to it, along a, cost 0.048 meV per magnetic atom more, so K = 0.289 MJ/m³, to within about 0.020 from the k-points and how they are summed.", "In meV per magnetic atom, the energy along a less that along c is made of +0.054 from spin–orbit coupling in second variation with smearing, −0.002 from removing the smearing and −0.004 from the dipolar fields between the atoms (without a sample's shape). Half the change in each element's spin–orbit energy is Ni +0.052, Zn +0.000, As +0.002. That splits what two elements cause together equally between them, and would add up to the first part if second order were exact.", "Orbital moments are means over a site's atoms, projected on orthogonalised (Löwdin) atomic orbitals, in second variation, and positive where parallel to the atom's spin.", "The dipolar part is summed over the spin density of the run without spin–orbit coupling. It leaves out each atom's field on itself, taking an atom to be all the points that lie nearest to it.", "In its projected form, r²SCAN sees the spin density only along the direction that is being tested, so a tilt of the spins away from that direction has no exchange field. Symmetry lets the spins cant when they lie along some of these directions. The projected form leaves out the energy of that canting, which can exceed the whole anisotropy, and reverse its sign.", "The finest k-mesh has 1,296 points. The directions' energies are summed on it by tetrahedra, which have no smearing but converge more slowly with the k-mesh. The density, the spin and orbital moments and the elements' shares have a Gaussian smearing of 0.1 eV. The PAW data and the cutoff, of 528 eV, are the defaults of the DFT code.", "The remaining notes are on the crystal's structure and ground state.", "The magnetic order is undecided, since the lowest states are too close to rank with confidence."]}, "run_times": {"this_property": ["r²SCAN single point (24 atoms, 162 k-points, spin-polarised): 32 s on 8 vCPUs (Intel Xeon).", "NumPy and SciPy, dipolar sum over the spin density: 9 s on 8 vCPUs (Intel Xeon).", "r²SCAN single point with force-theorem magnetic anisotropy, continued from the converged state, 2 runs (24 atoms, 162 k-points, spin-polarised): 2.0 min and 5.7 min (1,296-point k-mesh for the non-self-consistent bands) on 8 vCPUs (Intel Xeon).", "Together these used 67 vCPU-minutes."]}}